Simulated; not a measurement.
{"property": "adsorption energy", "adsorbate": "NF3", "adsorbate_name": "nitrogen trifluoride", "adsorbate_formula": "F3N", "surface": "amorphous SiO₂ with 4.1 OH per nm²", "series": ["Adsorption of fluorinating gases on amorphous SiO₂ with 4.1 OH per nm², changing the gas", "Adsorption of the compounds MF3 on amorphous SiO₂ with 4.1 OH per nm², changing the central atom M", "Adsorption of NF3 on hydroxylated amorphous oxides, changing the oxide", "Adsorption of NF3 on hydroxylated SiO₂, changing its form and face", "Adsorption of NF3 on the metals, nitrides and oxides that meet in selective deposition, changing the surface", "Adsorption of NF3 on amorphous SiO₂, changing how the surface is ended"], "definition": "The energy of the slab with one adsorbate, less those of the relaxed clean slab and the free adsorbate, so that a negative one means binding. It has no zero-point, thermal or spin–orbit term.", "method": "Plane-wave PAW DFT, with a dipole correction and Gaussian smearing of 0.01 eV, extrapolated to none. r²SCAN+rVV10 relaxed the slabs at a cutoff of 570 eV with the Γ point. rev-vdW-DF2, RPBE-D3, HSE06-D3 and ωB97M-V are self-consistent single points on those structures, at 510 eV (570 for ωB97M-V). D3 is the dftd3 library's, with zero damping for RPBE and Becke–Johnson damping for HSE06. The free adsorbate is in a box, at Γ. The DFT code's cutoffs are the middle of a smooth edge, and its single points have its search for lower electronic states. The slab's runs have no spin, and that with the adsorbate was tested for a magnetic state.", "slab": "The slab was cut from a glass that the learned potential PET-MAD-S 1.6 quenched from the melt, and that r²SCAN+rVV10 relaxed to zero stress. Its lower part is held, and the cut bonds there are capped with H or OH. That potential chose which silanols to condense, and annealed the top, and r²SCAN+rVV10 then chose among several forms. Its cell has 60 O, 29 Si and 12 H, and one adsorbate on one side, which is 0.69 per nm².", "search": "The learned potential PET-MAD with D3 and another learned potential proposed poses from 208 starts and 48 further moves. DFT took a few steps in 11 trials, and went on to relax 5. The search was for the whole molecule, and didn't look for its reactions, whose products may lie much lower. Starts were put in contact, so a barrier may lie between the gas and a structure here.", "known_errors": "Against 14 measured energies of small molecules on hydroxylated silica, r²SCAN+rVV10 failed our check. It missed them by 0.51 eV on average (95% of their mean), mostly binding too strongly, and changes between like cases by 0.30 eV (326%). The other methods' errors in the energies were 83% in rev-vdW-DF2, 78% in RPBE-D3, 101% in HSE06-D3 and 93% in ωB97M-V. All but one of those cases set a powder against the best site of a small patch of glass, which has deep hollows and strained Si. They leave out additions across a Si–O bond, by a rule made after the first results. On quartz, the one crystal, r²SCAN+rVV10's error was 5%. None of those adsorbates had F. In 76 adsorptions of molecules on silicon and, less often, its oxide and nitride, mostly weak ones, the mean differences from our values corrected to CCSD(T) were 8% (0.05 eV) for r²SCAN+rVV10, 10% for rev-vdW-DF2, 12% for ωB97M-V, 15% for RPBE-D3 and 17% for HSE06-D3. In 70 random cases, two searches that were at least as thorough as this one differed by over 0.05 eV in five (by up to 1.2 eV, or about 50%), and in a sixth only one of them found a minimum with the molecule whole. So a lower structure is missed in a few per cent or more. In 25 cases, 1.3 to 2 times the area moved the energy by 0.02 eV on average (1%), and 0.19 at most. In 27 cases on nine crystalline faces, a slab half as thick again moved it by 0.01 eV on average (1%) and 0.08 at most, but on rutile TiO₂(110) the thickness moved it by up to 0.3 eV (12%). ", "notes": ["This is one patch of 1.5 nm² of one glass, whose sites differ from each other and from other patches'. It has strained small rings, and hollows about 5 Å deep.", "The energies here count from a higher, metastable form."], "adsorption_energy_eV": {"r²SCAN+rVV10": -0.38, "rev-vdW-DF2": -0.26, "RPBE-D3": -0.13, "HSE06-D3": -0.22, "ωB97M-V": -0.36}, "agreement": "The 5 functionals agree on the sign. They span 0.25 eV, or 66% of r²SCAN+rVV10's value.", "lower_product_from_another_start": {"about": "So in r²SCAN+rVV10 the whole adsorbate is at best metastable. The barrier to this wasn't calculated and may be high, and other products may lie lower.", "binding": "It is split into FNO (with O from the slab, with no bond to the surface) and 2 × F (bonded to the surface's Si). Within the adsorbate 2 F–N bonds opened. Within the slab 2 Si–O bonds opened.", "energy_from_the_same_zero_eV": {"r²SCAN+rVV10": -4.55, "rev-vdW-DF2": -4.42, "RPBE-D3": -4.5, "HSE06-D3": -4.36, "ωB97M-V": -4.47}}, "in_r²SCAN+rVV10": {"geometry": {"about": "A bond here is a distance within 0.4 Å of the sum of two covalent radii, or 0.3 Å with H.", "binding": "No atom of it is within bonding distance of the surface, and it has no ordinary hydrogen bond.", "pair_that_comes_nearest_to_a_bond_ang": {"adsorbate N to surface O": 2.88}, "height_of_its_lowest_F_over_the_outermost_O_ang": -3.38, "its_most_changed_bonds_free_and_adsorbed_ang": {"F–N": [[1.381, 1.385], [1.381, 1.382], [1.381, 1.381]]}, "largest_move_in_the_slab_but_for_H_ang": {"O": 0.03}, "shortest_distance_to_its_periodic_images_ang": 9.92}, "parts_of_the_energy_eV": {"straining_the_slab": 0.0, "straining_the_adsorbate": 0.0, "joining_the_two_in_those_shapes": -0.38}, "rVV10's_term_within_the_whole_eV": -0.26, "bader_charges_e": {"net_on_the_adsorbate's_atoms": -0.02}, "dipole_of_the_free_adsorbate_debye": 0.22, "shift_of_the_vacuum_level_on_adsorption_eV": -0.02, "vibrations": {"about": "Harmonic and unscaled. The slab is fixed. Modes against the surface are rough, and those under 100 cm⁻¹ aren't listed.", "free_per_cm": [1048, 856, 853, 647, 484, 484], "adsorbed_per_cm": [1038, 845, 841, 647, 488, 486, 109], "change_of_zero_point_energy_on_adsorption_eV": 0.02}, "other_relaxed_structures": [{"binding": "No atom of it is within bonding distance of the surface. It accepts 1 hydrogen bond.", "energy_from_the_same_zero_eV": -0.31}, {"binding": "No atom of it is within bonding distance of the surface. It accepts 1 hydrogen bond.", "energy_from_the_same_zero_eV": -0.28}], "structure": {"about": "In Å, from the slab's nearest atom, with z along the outward normal.", "cell_ang": [[12.048, 0.0, 0.0], [-0.184, 12.041, 0.0], [0.0, 0.0, 28.0]], "adsorbate": ["N 3.23 -2.44 0.48", "F 2.54 -3.55 0.92", "F 2.31 -1.43 0.71", "F 3.13 -2.58 -0.90"], "nearest_atoms_of_the_slab": ["O 0.00 0.00 0.00", "O 5.20 -4.44 -0.18", "O 2.17 -0.14 -2.14", "O 2.43 -3.43 -3.72", "O 4.57 -4.56 -2.89", "H 5.59 -3.49 2.36", "O 5.98 -1.14 -0.54", "O -0.26 -2.61 -1.05", "O 5.36 -4.43 2.48", "O 5.14 0.20 1.66", "O 4.28 -6.46 1.25", "Si 5.44 -5.34 1.18", "Si 5.66 -4.75 -1.70", "O 6.40 -2.09 1.91", "Si 6.28 -0.74 1.02", "Si -0.78 -1.06 -0.97", "O 4.44 0.81 -1.22", "Si 5.70 -0.10 -1.74", "O 5.36 -0.76 -3.17", "Si 3.00 1.22 -1.80", "Si 3.41 -4.66 -4.04", "H 5.06 1.13 1.42", "O 2.01 2.08 -0.86", "O 0.00 -5.26 -1.49"]}}, "orbital_levels_from_the_vacuum_eV": {"about": "A thin slab's edges differ from a thick crystal's, and may be those of either face. An empty level within 1.2 eV of the vacuum is left out.", "r²SCAN+rVV10": {"clean_slab_over_the_whole_zone": {"highest_filled": -8.15, "lowest_empty": -1.94}, "free_adsorbate": {"highest_filled": -9.03}, "with_the_adsorbate_on_the_mesh": {"highest_filled": -8.15, "lowest_empty": -1.91, "shares_of_those_on_the_adsorbate": [0.0, 0.03]}}, "HSE06": {"clean_slab_over_the_whole_zone": {"highest_filled": -9.09, "lowest_empty": -1.75}, "free_adsorbate": {"highest_filled": -10.1}, "with_the_adsorbate_on_the_mesh": {"highest_filled": -9.09, "lowest_empty": -1.71, "shares_of_those_on_the_adsorbate": [0.0, 0.03]}}}, "runs_below": "They are those on the slab with its adsorbate, and any that ran out of memory. The references' had like inputs, and are left out with their warnings. The first steps were stopped after six on purpose, which the DFT code can call a failure.", "run_times": ["relaxations with a learned potential, and not DFT (105 atoms): 24 s on one shared H100.", "search for poses with the learned potential PET-MAD-S 1.6.0 and D3 (105 atoms): 1,826 s on 16 vCPUs (AMD EPYC).", "r²SCAN+rVV10 first steps from several poses in the DFT code, 4 runs (105 atoms): 97 to 387 s each on 8 vCPUs (AMD EPYC, Intel Xeon).", "r²SCAN+rVV10 relaxation, 5 runs (105 atoms): 50 to 238 s each on 8 vCPUs (AMD EPYC, Intel Xeon).", "r²SCAN+rVV10 forces at displaced structures, for vibrations, in the DFT code (105 atoms): 1,067 s on 8 vCPUs (AMD EPYC).", "r²SCAN+rVV10 single point, 4 runs (105 atoms): 110 to 223 s each on 8 vCPUs (AMD EPYC, Intel Xeon).", "rev-vdW-DF2 and RPBE single points, 2 runs (105 atoms): 43 to 56 s each on 8 vCPUs (Intel Xeon).", "HSE06 single point, 2 runs (105 atoms): 12 to 16 s each on one H200.", "ωB97M-V single point, 2 runs (105 atoms): 20 to 21 s each on one H200."]}